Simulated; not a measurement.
{"formula": "NH4CH2NS2", "space_group": "Pca2_1", "property": "spin–orbit splittings at the band edges", "method": {"name": "r²SCAN with spin–orbit coupling", "program": "dft", "known_error": "In our tests on 11 semiconductors with no atom heavier than tellurium, r²SCAN's split-off energies were typically 5% under the measured ones (in Carrier and Wei, arXiv:cond-mat/0403409), while its gaps are usually too narrow, and its spin splittings have had only one test against measurement (Sakano et al., arXiv:1205.3005)."}, "notes": ["The bands, and so the gap, were made self-consistent with spin–orbit coupling, with no atom moved.", "Coordinates of k are in the reciprocal axes of the conventional cell.", "The remaining notes are on the crystal's structure and ground state.", "In a crystal of molecules, the gap in r²SCAN+rVV10 was typically 35 to 45% narrower than by G₀W₀ in our tests."], "values": {"r²SCAN_gap_without_the_coupling_eV": 2.91, "r²SCAN_gap_with_the_coupling_eV": 2.9, "valence_top_at": "near k = (0.33, 0.5, 0)", "conduction_bottom_at": "zone-boundary point k = (0, 0.5, 0)", "valence_spin_splitting_meV": 10, "conduction_spin_splitting_meV": 0, "conduction_spin_splitting_coefficient_α_eV_Å": "under 0.05"}, "structure": {"cell": {"a": 8.109, "b": 5.518, "c": 10.568}, "sites": [["C", "4a", 0.0868, 0.1336, 0], ["H", "4a", 0.1527, 0.5225, 0.3849], ["H", "4a", 0.1634, 0.5153, 0.2253], ["H", "4a", 0.1883, 0.38, 0.8121], ["H", "4a", 0.2063, 0.0583, 0.1661], ["H", "4a", 0.2011, 0.6863, 0.8122], ["H", "4a", 0.2443, 0.8557, 0.0445], ["N", "4a", 0.1858, 0.0071, 0.0754], ["N", "4a", 0.232, 0.5261, 0.3076], ["S", "4a", 0.0032, 0.3998, 0.0554], ["S", "4a", 0.0493, 0.0307, 0.8494]], "relaxed_in": "r²SCAN+rVV10", "starting_structure": "a calculated one from the Materials Project"}, "ground_state": {"method": "r²SCAN+rVV10", "program": "dft", "energy_above_hull_meV_per_atom": 28, "magnetic_order": "none"}, "notes_on_the_results": {"notes": ["Without the coupling, neither edge is a threefold level that lies clear of the other bands, so no split-off energy is given.", "Spins at the valence edge: the band's two branches lie 9.6 meV apart. The edge lies 0.129 Å⁻¹ from the zone-boundary point k = (0.5, 0.5, 0), where time reversal makes them meet, and 5.7 meV higher than the band there. The mean of the two branches is higher at the edge too, and without the coupling the edge already lies 0.08 Å⁻¹ from that point. So it has been moved by something besides the splitting, and no linear coefficient describes it. Close to that point the band's branches part by 2αk, with α of 0.12 eV Å along [1 0 0] and next to nothing across it, which doesn't count as the edge's.", "Spins at the conduction edge: the band's two branches lie within 1 meV of each other. Near the zone-boundary point k = (0, 0.5, 0) they have no splitting that is linear in k, or one with a coefficient under 0.05 eV Å."]}, "run_times": {"this_property": ["r²SCAN single point (44 atoms, 24 k-points): 16 s on 4 vCPUs (Intel Xeon).", "r²SCAN single point (44 atoms, 90 k-points): 23 s on 16 vCPUs (Intel Xeon).", "r²SCAN single point with band energies, 4 runs (44 atoms, 24 k-points): from 11 s (bands at 10 k-points) to 23 s (bands at 59 k-points) on 16 vCPUs (Intel Xeon), summing to 70 s.", "r²SCAN+SOC single point with band energies (44 atoms, 24 k-points, with a search for the band edges over many further k-points): 55 s on 16 vCPUs (AMD EPYC).", "Together these used 41 vCPU-minutes."]}}